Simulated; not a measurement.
{"formula": "Pd2Pt4Bi", "space_group": "C2/m", "property": "Bader charges", "method": {"name": "r²SCAN, with Bader's analysis of the density", "program": "our DFT code", "known_error": "In our tests on over 100 crystals, our DFT code's and VASP's mean charges of an element differed by 0.01 e in the median, and by about 0.3 e at most, in perchlorates, where our DFT code's match a calculation with all the electrons."}, "notes": ["Sites are numbered by element in the order of the structure's list, and are given only where an element's atoms differ by 0.05 e or more.", "A Bader charge is not an oxidation state: in a salt it's usually smaller, and in an alloy it also counts how the atoms share the space.", "Our own script averages the atoms' charges, and gives any maximum of the density on a bond between two like atoms of a non-metal or metalloid to those atoms.", "Electrons between the atoms, as in an electride, count as an atom's unless the density has a maximum there.", "The values leave out spin–orbit coupling."], "structure": {"cell": {"a": 8.6, "b": 4.108, "c": 6.63, "beta": 100.71}, "sites": [["Pd", "4i", 0.2877, 0, 0.8572], ["Pt", "4i", 0.1444, 0, 0.4365], ["Pt", "4i", 0.4273, 0, 0.301], ["Bi", "2a", 0, 0, 0]], "relaxed_in": "r²SCAN", "starting_structure": "a calculated one from the Alexandria database"}, "values": {"mean_charges_e": {"Pd": -0.07, "Pt": -0.18, "Bi": 0.85}, "charges_of_unlike_sites_e": {"Pt1": -0.13, "Pt2": -0.23}, "mean_basin_volumes_Å3": {"Pd": 15.2, "Pt": 16.8, "Bi": 17.4}}, "ground_state": {"method": "r²SCAN", "program": "our DFT code", "energy_above_hull_meV_per_atom": 47, "magnetic_order": "none"}, "run_times": {"this_property": ["Our DFT code, r²SCAN single point with Bader charges (7 atoms, 784 k-points): 12 s on 16 vCPUs (AMD EPYC)."]}}